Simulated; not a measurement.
{"fragment": "RhO(EtCp)", "formula": "RhC7H9O", "abbreviations": {"EtCp": "ethylcyclopentadienyl, C7H9"}, "face": "Rh(111)", "about": "Part of a network of reactions for the thermal atomic layer deposition of Rh on itself. The slab was cut from the crystal at rev-vdW-DF2's lattice (a = 3.811 Å), and is 6.6 Å thick, with its lowest 50% of atoms held. In rev-vdW-DF2's tests of this slab with Cl, CO and an adatom, a finer k-mesh than the energies' moved an energy of adsorption by up to 0.01 eV (0.6%), a wider cell (where the site was the same) by 0.04 eV (2.1%), and more held layers by 0.06 eV (3.0%), where the percentages are of those energies' mean size. The clean slab has no moment in rev-vdW-DF2, but r²SCAN+rVV10 has a magnetic state that is 3 meV an atom lower, which isn't used.", "method": "Plane-wave PAW DFT. rev-vdW-DF2 made the structures and vibrations, from starts that learned potentials proposed, and r²SCAN+rVV10, optB88-vdW and RPBE are single points on those structures. optB88-vdW is close kin to rev-vdW-DF2, so their agreement shows little, and RPBE has no dispersion, so it binds large fragments too weakly. A star marks what is adsorbed. Each fragment is alone in its cell on a clean face, where a film that grows is crowded and rough. Energies are electronic, with no zero-point energy unless they say so. The slab is Rh64, with its lowest 32 atoms held, in a cell of 1.01 nm² by 25 Å, with a dipole correction. Its k-mesh is 2×2 shifted for structures and 3×3 shifted for energies, which are extrapolated from a Gaussian smearing of 0.2 eV. Each energy had a search for lower electronic states. rev-vdW-DF2's also tested for a magnet, and the other methods have spin only where it found one. Free molecules and solids were relaxed in rev-vdW-DF2 too, in cells and meshes of their own, and each method has one cutoff for them and the slab. Atoms count as bonded within 1.22 times the sum of their covalent radii plus 0.1 Å, and hollows of different stacking aren't told apart. Wavenumbers are with the slab held still, so by the reduced mass the stretch of a bond to one of its atoms is too low, by up to about half where that atom is much the lighter.", "search": "The learned potential PET-MAD relaxed 112 starts, which were made by docking it at random sites. It then tried 96 changes to the lowest. Another learned potential relaxed 144 more starts. DFT relaxed 5 of the proposed structures.", "known_errors": ["Against 9 binding energies of H, O and small molecules on Ru, Rh and Ir, derived from measurements, the mean absolute error was 0.33 eV (29% of the mean size) in rev-vdW-DF2, 0.49 (43%) in r²SCAN+rVV10, 0.33 (29%) in optB88-vdW and 0.29 (25%) in RPBE. In rev-vdW-DF2, all of them were too strong. RPBE's error is mostly that of NH₃ and two alkanes, which it binds too weakly or not at all. In rev-vdW-DF2, 7 differences between them of over 0.2 eV (0.61 on average) were 25% off, and 100% had the right sign. So rev-vdW-DF2 missed our pass mark (0.2 eV and 25%, with differences under 50% off and 85% right in sign). Trends between faces are barely tested. No measured case had a halogen, a precursor or a large ligand, or was on Mo or a compound.", "In all 26 whole reactions that were checked against tabulated enthalpies (of metal halides, carbonyls and RuO₄), all four methods put the way from the gaseous precursor to the film too far uphill, by a mean 1.6 to 1.9 eV a molecule (47% to 57% of the mean size). Their spread doesn't show this error, and how it's shared among the steps is unknown.", "A random 75 early fragments were searched again, about three times as hard and from another seed. In rev-vdW-DF2 that found a state over 0.1 eV lower (3% of a mean formation energy) in 6 of them, by at most 0.8 eV. The larger ones among them had had about 50 to 65 starts on PET-MAD, where later ones have 112."], "first_starts_that_became_something_else_on_PET-MAD": {"Rh(EtCp)* + O*": 3}, "formation_energy_eV": {"reaction": "Rh(solid) + 7 CH4(g) + H2O(g) → RhO(EtCp)* + 10.5 H2(g)", "rev-vdW-DF2": 6.43, "r²SCAN+rVV10": 7.06, "optB88-vdW": 6.28, "RPBE": 8.72, "range": "2.44 eV, 34% of their mean size (0.78 eV without RPBE)", "signs": "agree"}, "in_rev-vdW-DF2": {"bonded": "Rh to 3 Rh; O to 2 Rh", "bonds_to_the_slab_Å": {"Rh1–Rh(s)": [2.55, 2.65, 2.71], "O18–Rh(s)": [2.0, 2.02]}, "own_bonds_Å": {"C2–C6": 1.53, "Rh1–C9": 2.21, "C6–C9": 1.5, "Rh1–C10": 2.19, "C9–C10": 1.44, "Rh1–C12": 2.2, "C10–C12": 1.43, "Rh1–C14": 2.25, "C12–C14": 1.44, "Rh1–C16": 2.22, "C9–C16": 1.44, "C14–C16": 1.43, "Rh1–O18": 2.02}, "bader_charge_e": -0.27, "bader_charges_e": {"Rh1": 0.48, "C2": 0.03, "C6": 0.07, "C9": -0.06, "C10": -0.1, "C12": -0.08, "C14": -0.07, "C16": -0.08, "O18": -0.79}, "work_function_eV": {"clean": 5.43, "with_it": 4.19}, "d_band_centre_of_the_bonded_atoms_when_clean_eV": -1.77, "largest_move_of_a_slab_atom_Å": 0.13, "wavenumbers_cm-1": "34 40 60 77 101 104 136 160 219 256 282 313 321 368 421 440 459 546 566 621 755 782 803 822 858 878 885 966 1009 1028 1034 1044 1052 1187 1213 1242 1292 1334 1350 1360 1382 1406 1431 1442 1450 2892 2912 2919 2983 3014 3089 3133 3138 3154", "poses_and_their_eV_above_it_on_the_structures_mesh": [["Rh to 3 Rh; O to 2 Rh", 0.0], ["Rh to 3 Rh; O to 3 Rh", 0.01], ["Rh to 3 Rh; O to 2 Rh", 0.02]], "structure_Å": "Rh1 0.00 0.00 2.12; C2 -0.60 3.38 3.70; H3 -1.21 3.10 4.57; H4 -1.13 3.05 2.79; H5 -0.52 4.47 3.66; C6 0.79 2.75 3.75; H7 1.40 3.10 2.90; H8 1.32 3.09 4.66; C9 0.80 1.25 3.75; C10 1.85 0.42 3.21; H11 2.76 0.78 2.73; C12 1.50 -0.95 3.42; H13 2.09 -1.81 3.11; C14 0.25 -0.99 4.12; H15 -0.29 -1.88 4.42; C16 -0.18 0.36 4.30; H17 -1.13 0.66 4.74; O18 -1.95 0.14 1.59; Rh(s) 1.38 -1.03 0.03; Rh(s) 0.05 1.39 -0.01; Rh(s) -1.36 -1.07 0.11; Rh(s) -2.66 1.31 0.11"}, "run_times": ["a search for a fragment's poses with the learned potential PET-MAD (82 atoms): 561 s on 16 vCPUs (AMD EPYC).", "relaxations with a learned potential, and not DFT (82 atoms): 28 s on one shared H100.", "rev-vdW-DF2 relaxation of a slab, 6 runs (64 to 82 atoms): 27 to 450 s each on 16 vCPUs (AMD EPYC, Intel Xeon).", "rev-vdW-DF2 single point on a slab, with a search for lower electronic states, 4 runs (64 to 82 atoms): 18 to 336 s each on 16 vCPUs (AMD EPYC).", "r²SCAN+rVV10 single point on a slab, with a search for lower electronic states, 2 runs (64 to 82 atoms): 101 to 252 s each on 16 vCPUs (AMD EPYC, Intel Xeon).", "optB88-vdW single point on a slab, with a search for lower electronic states, 2 runs (64 to 82 atoms): 40 to 55 s each on 16 vCPUs (AMD EPYC).", "RPBE single point on a slab, with a search for lower electronic states, 2 runs (64 to 82 atoms): 29 to 62 s each on 16 vCPUs (AMD EPYC, Intel Xeon).", "rev-vdW-DF2 force constants of an adsorbate by finite differences in the DFT code, 3 runs (82 atoms): 553 to 695 s each on 16 vCPUs (AMD EPYC)."]}